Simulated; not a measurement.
{"formula": "HfZr2Pt4Sb4", "space_group": "I-42m", "property": "piezoelectric response", "method": {"name": "r²SCAN, from the Berry phases and stresses of strained cells, the Born charges and the vibrations at Γ, at 0 K", "program": "dft", "known_error": "In our tests of r²SCAN on three crystals like wurtzite, d₃₃ was 2 to 20% from the measured one, and a soft crystal's coefficients, or those whose electrons' and atoms' parts largely cancel, can be much further off."}, "notes": ["The coefficients are the independent ones of one domain, in Voigt's notation, with x along a and y in the plane of a and b. e is for a held strain, and d for a free crystal. Both change sign in the inverted crystal.", "The values leave out spin–orbit coupling.", "The remaining notes are on the crystal's structure and ground state.", "With spin–orbit coupling a gap in r²SCAN is usually too narrow, so it needn't be nearer the real one than the gap without."], "caution": "Some of these results are doubtful; see the notes after them.", "values": {"largest_longitudinal_e_C_per_m2": 0.05, "largest_longitudinal_d_pC_per_N": 0.4, "largest_shear_d_pC_per_N": 0.9, "size_of_hydrostatic_d_pC_per_N": 0.0, "largest_longitudinal_g_mV_m_per_N": 2.6, "largest_thickness_coupling_k2_percent": 0.0, "largest_shear_thickness_coupling_k2_percent": 0.0, "largest_clamped_film_e31f_C_per_m2": 0.06, "largest_harvesting_figure_GPa": 0.02, "e_C_per_m2": {"e14": 0.04, "e36": 0.06}, "d_pC_per_N": {"d14": 0.7, "d36": 0.9}, "elastic_constants_GPa": {"C11": 184, "C12": 97.1, "C13": 95.8, "C33": 182, "C44": 58.2, "C66": 66.4}}, "structure": {"cell": {"a": 6.37, "c": 12.532}, "sites": [["Hf", "2a", 0, 0, 0], ["Zr", "4d", 0, 0.5, 0.25], ["Pt", "8i", 0.2342, 0.2342, 0.1298], ["Sb", "4c", 0, 0.5, 0], ["Sb", "4e", 0, 0, 0.2661]], "relaxed_in": "r²SCAN", "starting_structure": "a calculated one from the Open Quantum Materials Database"}, "ground_state": {"method": "r²SCAN", "program": "dft", "energy_above_hull_meV_per_atom": 0, "magnetic_order": "none"}, "notes_on_the_results": {"notes": ["The longitudinal e is largest in size along (x, y, z) = (0.58, 0.58, 0.58), at +0.05 C/m². Of that, −0.06 comes from the electrons with the atoms held, and +0.11 from the atoms' shifts, to which the vibration at 181 cm⁻¹ (36% Hf, 33% Sb and 23% Pt, by kinetic energy) gives +0.17.", "A plate's most nearly longitudinal thickness vibration has a coupling k² of under 0.1%, however the plate is cut. A shear thickness vibration's k² is under 0.1% in any cut.", "In a film that its substrate holds in the plane, the transverse coefficient e₃₁,f, which is the charge on its faces for a stretch in the plane, is up to 0.06 C/m² in size, with the film's normal along c. With that normal, e₃₁,f is −0.06 C/m² for a stretch along (x, y, z) = (0.71, −0.71, 0.00), against +0.06 for one across that. Of the −0.06, +0.04 comes from the electrons with the atoms held, and −0.10 from the atoms' shifts, to which the vibration at 170 cm⁻¹ (42% Pt, 36% Hf and 15% Sb, by kinetic energy) gives −0.17. The harvesting figure e₃₁,f²/ε is under 0.1 GPa.", "In size, the largest longitudinal d is 0.4 pC/N, along (x, y, z) = (0.58, 0.58, 0.58). The largest voltage coefficient g of a plate with electrodes on its faces, which is d over the free crystal's permittivity, both along its normal, is 2.6 mV m/N, along (x, y, z) = (0.58, 0.58, 0.58). The largest shear coefficient of any cut is 0.9 pC/N in size, with the field along c, and the shear in the plane normal to the field. The crystal isn't polar, so an equal pressure on all sides gives no polarisation.", "No total e here reaches 0.1 C/m², and two programs' values can differ by 0.02 C/m², so e and the figures that follow from it are rough.", "The remaining notes are on the crystal's structure and ground state.", "Without spin–orbit coupling, a narrow gap in r²SCAN of a compound of Sb, Te, Hg or Tl can be too wide as well as too narrow."]}, "run_times": {"this_property": ["r²SCAN DFPT Γ-point phonons, permittivity and Born charges with their ground state (11 atoms, 75 k-points, further k-points of its own for the field's response): 56 s on 16 vCPUs (AMD EPYC).", "r²SCAN single point with Berry-phase polarisation, 3 runs (11 atoms, 6×6×6 k-mesh): 31 to 44 s each on 4 vCPUs (AMD EPYC), summing to 2.0 min.", "r²SCAN single point with Berry-phase polarisation, 2 runs (11 atoms, 6×6×6 k-mesh): 17 to 20 s each on 16 vCPUs (AMD EPYC).", "Together these used 33 vCPU-minutes."]}}